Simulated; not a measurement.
{"molecule": "POBr", "what": "The cross section and rate for the ionisation of bromooxophosphorus by electrons, with its polarisability, in the gas", "formula": "BrOP", "about": "Each species is calculated as one molecule in vacuum, in its lowest form found. Molecules are chosen to fill series, and some have never been made.", "series": ["The ions of MOBr, in the gas", "The ions of P(O)X, in the gas", "The ions of POₙBr, in the gas", "The ions of POBrₙ, in the gas"], "method": {"structure": "The lowest form found of the neutral, a singlet, from starts that the learned potential OrbMol-v2 proposed. It was relaxed in ωB97X-D3(BJ), in PySCF.", "cross_section": "The binary-encounter-Bethe (BEB) model of Kim and Rudd (Phys. Rev. A 50, 3954), a formula with no fitted constant, on the binding and kinetic energies of Hartree–Fock orbitals from PySCF 2.15.1. Those are in def2-TZVP. The level with the largest share (89%) of the orbital that ωB97X-D3(BJ)'s ion lacks is moved to ωB97M-V's vertical ionisation energy, as is any that lies above that, and the others keep Hartree–Fock's energies, which are often too deep. The rates depend strongly on those levels, so they're rougher than the peak. It's the total over all the ions that a collision gives, but leaves out excitation followed by autoionisation. Orbitals of like energies are listed together. Atoms beyond Ne have that basis uncontracted, and SBKJC core potentials, after Huo and Kim (Chem. Phys. Lett. 319, 576). Ionisation from those cores is left out.", "on_G₀W₀'s_levels": "The same sum, on ωB97X-D3(BJ)'s orbitals in that basis, with their binding energies from PySCF's G₀W₀ (density-fitted, by analytic continuation), and with no level moved. Each estimates a band of the photoelectron spectrum, without spin–orbit coupling, though beyond about 20 eV a real band often breaks up into satellites. Levels that DFT puts deeper than 40 eV only keep DFT's energies, and are marked so. A level's make-up is Löwdin's, in the free atoms' orbitals.", "dipole_and_polarisability": "ωB97M-V without its VV10 term, in PySCF, with all electrons in x2c-TZVPPall and diffuse functions. The polarisability is the electronic part alone, from the dipole in small static fields."}, "checks_against_measurements": ["On 13 measured peak cross sections of main-group molecules (etchants, CO2 and halides of Si, Ga, Ge and Sn), BEB on Hartree–Fock's levels is off by a mean of 1.54 Å² (20.6%), and it misses the limits that were set beforehand (20% in values, 50% in their differences, and 85% of those with the right sign). Its mean signed error is -9.8%, and its largest is 3.71 Å². Its differences between related molecules are 38% off, and 10 of the 11 that are clearly not zero have the right sign. On those 13, BEB on G₀W₀'s levels is off by 22.7%, and misses the limits too. On 7 more (alcohols, oxides of nitrogen and C2H2), which are too few to judge, the two are off by 12.5% and 20.6%, or 16.1% and 19.5% with a rough value for SiMe4.", "The rates, and the cross sections away from the peak, aren't checked.", "On 240 measured photoelectron bands up to 20 eV, of 50 small closed-shell molecules with no metal (matched in order), G₀W₀ is off by a mean of 0.24 eV (1.6%) and at most 1.0 eV, which passes the limit of 3% that was set beforehand. On 58 measured first bands of closed shells, many with heavy atoms, G₀W₀ is off by a mean of 0.15 eV (1.3%) and at most 0.5 eV, which passes the limit of 3% that was set beforehand. Radicals' aren't checked.", "On 16 measured polarisabilities (of hydrides, halides, three metallocenes and OsO4), ωB97M-V is off by a mean of 0.31 Å³ (3.6%), which passes the limit of 6% that was set beforehand, as do its trends. It had no case like this one, so this counts as unchecked."], "vertical_ionisation_energy_eV": {"ωB97M-V": 10.8, "PBE0-D3(BJ)": 10.74, "r²SCAN-D4": 10.65, "B2GP-PLYP-D3(BJ)": 10.89, "CCSD(T)": 10.83}, "Hartree–Fock_orbitals_[binding_eV,kinetic_eV,electrons]": [[11.3, 27.6, 2, "moved to the ionisation energy"], [12.0, 23.9, 2], [12.1, 21.5, 2], [15.0, 42.1, 2], [15.7, 44.0, 2], [16.5, 42.0, 2], [20.6, 34.6, 2], [29.0, 13.8, 2], [37.3, 68.2, 2], [560.3, 794.6, 2]], "BEB_cross_section_Å²": {"12 eV": 0.147, "15 eV": 1.11, "20 eV": 2.92, "30 eV": 5.44, "50 eV": 7.45, "70 eV": 7.85, "100 eV": 7.6, "200 eV": 5.97, "500 eV": 3.48, "1000 eV": 2.1}, "its_peak": {"eV": 72, "Å²": 7.85}, "BEB_rate_coefficient_for_Maxwellian_electrons_m³_per_s": {"kT = 2 eV": {"value": 1.6e-16, "with_the_methods'_highest_and_lowest_ionisation_energies": [1.5e-16, 1.6e-16]}, "kT = 3 eV": {"value": 1.4e-15, "with_the_methods'_highest_and_lowest_ionisation_energies": [1.4e-15, 1.5e-15]}, "kT = 5 eV": {"value": 1e-14, "with_the_methods'_highest_and_lowest_ionisation_energies": [1e-14, 1e-14]}, "kT = 10 eV": {"value": 5.4e-14, "with_the_methods'_highest_and_lowest_ionisation_energies": [5.4e-14, 5.5e-14]}}, "on_G₀W₀'s_levels": {"G₀W₀_levels_[binding_eV,kinetic_eV,electrons,make-up]": [[10.9, 33.7, 2, "38% Br 4p, 29% O 2p"], [11.4, 24.0, 4, "86% Br 4p"], [14.2, 43.2, 4, "60% O 2p, 26% P 3p"], [14.9, 42.2, 2, "51% O 2p, 23% Br 4p"], [18.6, 30.4, 2, "42% P 3s"], [25.0, 14.6, 2, "83% Br 4s"], [31.6, 67.3, 2, "68% O 2s"], [523.7, 793.8, 2, "100% O 1s", "DFT's"]], "BEB_cross_section_Å²": {"12 eV": 0.241, "15 eV": 1.31, "20 eV": 3.36, "30 eV": 6.1, "50 eV": 8.25, "70 eV": 8.64, "100 eV": 8.32, "200 eV": 6.51, "500 eV": 3.78, "1000 eV": 2.27}, "its_peak": {"eV": 71, "Å²": 8.64}, "BEB_rate_coefficient_for_Maxwellian_electrons_m³_per_s": {"kT = 2 eV": 1.9e-16, "kT = 3 eV": 1.7e-15, "kT = 5 eV": 1.2e-14, "kT = 10 eV": 6.1e-14}, "agreement": "Its first level, at 10.86 eV, is within 1% of ωB97M-V's vertical ionisation energy without its spin–orbit shift. Its peak is 10% above that on Hartree–Fock's levels, and its rate at kT = 3 eV is 17% above theirs."}, "in_ωB97M-V": {"dipole_moment_D": 1.92, "mean_polarisability_Å³": 7.4}, "atoms_in_ωB97X-D3(BJ)_Å": "P 0.000 0.000 0.000; O 0.814 0.223 -1.189; Br 1.065 -1.391 1.376", "run_times": ["ωB97X-D3(BJ) relaxations of a neutral species, with its vibrations, and its single points in four functionals and with spin–orbit coupling, and its ions at that structure, its Hartree–Fock orbitals and its dipole in small fields, in PySCF (3 atoms): 112 s on 4 vCPUs (AMD EPYC).", "ωB97X-D3(BJ) single points of a neutral and its cation, with the neutral's Hartree–Fock orbitals and G0W0 levels, in PySCF (3 atoms): 23 s on 4 vCPUs (AMD EPYC)."]}